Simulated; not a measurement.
{"formula": "BeCr2O4", "space_group": "Pnma", "property": "Bader charges", "method": {"name": "r²SCAN+U (U = 1 eV on Cr), with Bader's analysis of the density", "program": "our DFT code", "known_error": "In our tests on over 100 crystals, our DFT code's and VASP's mean charges of an element differed by 0.01 e in the median, and by about 0.3 e at most, in perchlorates, where our DFT code's match a calculation with all the electrons."}, "notes": ["Sites are numbered by element in the order of the structure's list, and are given only where an element's atoms differ by 0.05 e or more.", "A Bader charge is not an oxidation state: in a salt it's usually smaller, and in an alloy it also counts how the atoms share the space.", "Our own script averages the atoms' charges, and gives any maximum of the density on a bond between two like atoms of a non-metal or metalloid to those atoms.", "The remaining notes are on the crystal's structure and ground state.", "In our tests on oxides, the gap in r²SCAN with a U missed measured ones by 0.5 eV on average, and was about as often too wide as too narrow.", "r²SCAN+U can choose the wrong magnetic order, or give one to a crystal that really has none."], "values": {"mean_charges_e": {"Be": 1.75, "Cr": 1.88, "O": -1.38}, "charges_of_unlike_sites_e": {"Cr1": 1.85, "Cr2": 1.91}, "mean_basin_volumes_Å3": {"Be": 1.4, "Cr": 7.7, "O": 11.7}}, "structure": {"cell": {"a": 9.821, "b": 5.668, "c": 4.559}, "sites": [["Be", "4c", 0.0927, 0.25, 0.4303], ["Cr", "4a", 0, 0, 0], ["Cr", "4c", 0.2689, 0.25, 0.9968], ["O", "4c", 0.0928, 0.25, 0.7751], ["O", "4c", 0.4392, 0.25, 0.2278], ["O", "8d", 0.1631, 0.0231, 0.2593]], "relaxed_in": "r²SCAN+U (U = 1 eV on Cr)", "starting_structure": "a calculated one from the Materials Project"}, "ground_state": {"method": "r²SCAN+U", "program": "our DFT code", "energy_above_hull_meV_per_atom": 0, "magnetic_order": "antiferromagnetic"}, "run_times": {"this_property": ["Our DFT code, r²SCAN+U single point with Bader charges (28 atoms, 150 k-points, spin-polarised): 50 s on 16 vCPUs (AMD EPYC)."]}}